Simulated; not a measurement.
{"formula": "Ca5P3F", "space_group": "P6_3/mcm", "property": "effective masses", "method": {"name": "r²SCAN without spin–orbit coupling or phonons, as the bare bands' conductivity masses, averaged over each edge's carriers at 300 K", "program": "The DFT code and BoltzTraP2 26.3.1", "known_error": "In our tests against HSE06 with spin–orbit coupling, r²SCAN's mean masses were 8% off for the electrons of 12 semiconductors and 13% off for the holes of nine, which were mostly too light."}, "notes": ["A carrier's mass is the harmonic mean over directions.", "The distance to the next band is the least at one k-point, among the states within 0.1 eV of the edge.", "Coordinates of k are in the reciprocal axes of the conventional cell."], "caution": "Some of these results are doubtful; see the notes after them.", "structure": {"cell": {"a": 8.237, "c": 6.509}, "sites": [["Ca", "4d", "1/3", "2/3", 0], ["Ca", "6g", 0.2468, 0, 0.25], ["P", "6g", 0.6086, 0, 0.25], ["F", "2b", 0, 0, 0]], "relaxed_in": "r²SCAN", "starting_structure": "a calculated one from the Open Quantum Materials Database"}, "values": {"electron_mass_mₑ": 1.5, "electron_masses_by_direction_mₑ": {"in the ab plane": 2.3, "along c": 0.83}, "electron_density_of_states_mass_mₑ": 3.7, "effective_density_of_conduction_states_at_300_K_per_cm3": 1.8e+20, "conduction_bottom_at": "near k = (0.27, 0.2, 0)", "distance_to_the_next_conduction_band_eV": 0.0, "hole_mass_mₑ": 0.23, "hole_masses_by_direction_mₑ": {"in the ab plane": 0.34, "along c": 0.13}, "hole_density_of_states_mass_mₑ": 0.24, "effective_density_of_valence_states_at_300_K_per_cm3": 2.9e+18, "valence_top_at": "Γ", "distance_to_the_next_valence_band_eV": 1.33}, "ground_state": {"method": "r²SCAN", "program": "dft", "energy_above_hull_meV_per_atom": 0, "magnetic_order": "none"}, "notes_on_the_results": {"notes": ["HSE06 puts the conduction bottom at Γ, so the electrons' masses may differ from these.", "The remaining notes are on the crystal's structure and ground state.", "At its size, the gap in r²SCAN is typically 20 to 40% too narrow, by our tests, and can be under half the real one."]}, "run_times": {"this_property": ["r²SCAN single point with band energies, 2 runs (18 atoms, 36 k-points): 11 s (bands at 1 k-point) and 19 s (bands at 20 k-points) on 4 vCPUs (AMD EPYC).", "r²SCAN single point with band energies, 5 runs (18 atoms, 36 k-points): from 6 s (bands at 35 k-points) to 22 s (bands at 320 k-points) on 16 vCPUs (AMD EPYC), summing to 66 s.", "BoltzTraP2, band interpolation and Boltzmann transport (18 atoms, 5 bands, 233 irreducible k-points): 8 s on 4 vCPUs (AMD EPYC).", "Together these used 20 vCPU-minutes."]}}